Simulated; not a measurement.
{"formula": "Sc4Ir3Ga", "space_group": "P4/mmm", "property": "magnetic moments under pressure", "method": {"name": "r²SCAN, from cells of slightly less and more volume with the shape and atoms relaxed, at 0 K", "program": "dft", "known_error": "In our tests of r²SCAN on three strongly magnetic metals, the net moment's fall with pressure was within 12% of the measured one in two of them, but three times too small in YFe₂, and in 29 crystals whose d ln m/d ln V was 1 or more, another meta-GGA found no magnetic order in half, and typically differed by a factor of two in the rest."}, "notes": ["The values leave out spin–orbit coupling."], "caution": "The crystal's structure or ground state is in some doubt; see the notes after the results.", "structure": {"cell": {"a": 4.602, "c": 6.436}, "sites": [["Sc", "4i", 0, 0.5, 0.2455], ["Ir", "1a", 0, 0, 0], ["Ir", "1b", 0, 0, 0.5], ["Ir", "1c", 0.5, 0.5, 0], ["Ga", "1d", 0.5, 0.5, 0.5]], "relaxed_in": "r²SCAN", "starting_structure": "a calculated one from the Alexandria database"}, "values": {"log_moment_slope_with_log_volume": null, "hydrostatic_bulk_modulus_GPa": 150}, "ground_state": {"method": "r²SCAN", "program": "dft", "energy_above_hull_meV_per_atom": 27, "magnetic_order": "ferromagnetic", "kind_of_order_is_decided_in_this_method": false}, "notes_on_the_results": {"notes": ["With 2% less and more volume (steps of 0.02 in ln V), and the shape and atoms relaxed, in the same magnetic order, the pressure changes by +3.11 and −2.87 GPa, which is a bulk modulus of 150 GPa. Each 1% of volume changes a by 0.35% and c by 0.30%.", "The moments are too weak for a slope, at 0.049 μB per atom. From the squeezed cell to the stretched one, the integral of the spin density's size is 0.034, 0.049 and 0.058 μB per atom.", "The remaining notes are on the crystal's structure and ground state.", "The magnetic order is undecided, since the lowest states are too close to rank with confidence. DFT often gives a metal weak moments that the real one lacks, so this one's may not be real."]}, "run_times": {"this_property": ["r²SCAN relaxation in a fixed cell, 7 runs (8 atoms, 640 k-points, spin-polarised): from 17 s to 23 s (both of those: 3 steps) on 16 vCPUs (AMD EPYC), summing to 2.3 min."]}}